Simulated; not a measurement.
{"formula": "LaAlH6", "space_group": "R-3m", "property": "electric field gradients and quadrupole couplings", "method": {"name": "r²SCAN", "program": "dft", "known_error": "In our tests on 74 crystals, 83 quadrupole couplings of various elements lay typically 10% from the measured ones, and within 25% four times in five, though small ones can be far off."}, "notes": ["The gradients are for atoms at rest. Vzz is the tensor's principal value of largest size. A coupling is the size of eQVzz/h, for the isotope's tabulated quadrupole moment Q (Stone, IAEA, INDC(NDS)-0833, 2021).", "Our tests had no ²H.", "The remaining notes are on the crystal's structure and ground state.", "The gap in r²SCAN is typically 20 to 30% too narrow, by our tests."], "structure": {"cell": {"a": 6.522, "c": 6.298}, "sites": [["La", "3a", 0, 0, 0], ["Al", "3b", 0, 0, 0.5], ["H", "18h", 0.1175, 0.8825, 0.6741]], "relaxed_in": "r²SCAN", "starting_structure": "a calculated one from the Materials Project"}, "values": {"sites": {"La": {"Vzz_1e21_V_per_m2": -0.33, "asymmetry": 0.0, "isotope": "139La", "quadrupole_coupling_size_MHz": 1.67, "highest_NQR_line_MHz": 0.357}, "Al": {"Vzz_1e21_V_per_m2": -1.96, "asymmetry": 0.0, "Vzz_axis": "along c", "isotope": "27Al", "quadrupole_coupling_size_MHz": 6.93, "highest_NQR_line_MHz": 2.08}, "H": {"Vzz_1e21_V_per_m2": 0.69, "asymmetry": 0.67, "isotope": "2H", "quadrupole_coupling_size_MHz": 0.048, "highest_NQR_line_MHz": 0.044}}}, "ground_state": {"method": "r²SCAN", "program": "dft", "energy_above_hull_meV_per_atom": 0, "magnetic_order": "none"}, "notes_on_the_results": {"notes": ["By Löwdin's projections, Al's p orbital along the axis of Vzz holds 0.69 electrons, and the two across it 0.59 each on average. These counts move charge from anions to cations, so they compare only between sites with like neighbours, and to about 0.03 electron. In our tests an imbalance of under 0.2 electron followed the gradient poorly."]}, "run_times": {"this_property": ["r²SCAN single point with electric field gradients (8 atoms, 540 k-points): 4 s on 4 vCPUs (AMD EPYC).", "r²SCAN single point (8 atoms, 540 k-points): 4 s on 4 vCPUs (AMD EPYC).", "Together these used 32 vCPU-seconds."]}}